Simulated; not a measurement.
{"formula": "Sr2CoRuO6", "space_group": "C2/m", "property": "altermagnetism and spin splitting", "method": {"name": "r²SCAN+U (U = 2.3 eV on Co)", "program": "dft", "known_error": "Its classing of a given order agreed with a second analysis for all 137 antiferromagnets in our tests, so it is as sure as the calculated order and structure."}, "notes": ["These values belong to the calculated collinear order, which may well not be the real one, and another order would have others.", "In the calculated order, spins are opposed in all of the Co–Ru pairs at 3.78 Å and in none at 3.95 Å. The real crystal's pattern can be another.", "The remaining notes are on the crystal's structure and ground state.", "r²SCAN+U can choose the wrong magnetic order, or give one to a crystal that really has none."], "caution": "The crystal's structure or ground state is in some doubt; see the notes after the results.", "structure": {"cell": {"a": 7.563, "b": 8.01, "c": 5.456, "beta": 133.59}, "sites": [["Sr", "4g", 0, 0.2493, 0], ["Co", "2c", 0, 0, 0.5], ["Ru", "2d", 0, 0.5, 0.5], ["O", "4h", 0, 0.2575, 0.5], ["O", "4i", 0.2135, 0, 0.4365], ["O", "4i", 0.2884, 0, 0.0131]], "relaxed_in": "r²SCAN+U (U = 2.3 eV on Co)", "starting_structure": "a calculated one from the Alexandria database"}, "values": {"is_altermagnet": false, "largest_spin_moment_within_a_sphere_μB": 2.92}, "ground_state": {"method": "r²SCAN+U", "program": "dft", "energy_above_hull_meV_per_atom": 0, "magnetic_order": "antiferromagnetic", "kind_of_order_is_decided_in_this_method": false}, "notes_on_the_results": {"notes": ["It isn't an altermagnet, since a translation takes one spin's atoms to the other's, which makes the two spins' bands the same at every k-point. None of the orders that were searched is one.", "The remaining notes are on the crystal's structure and ground state.", "The crystal's relaxation began in space group P2_1/c with 20 atoms in the primitive cell, and ended within 0.03 Å of the higher symmetry of space group C2/m.", "The crystal has moments on Ru, which has no U, and in our tests on such compounds the gap in r²SCAN+U was typically a third of HSE06's.", "The ground state leaves out spin–orbit coupling, which is strong on Ru, and can change or remove the moments, and with them the order and any gap."]}}